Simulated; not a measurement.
{"formula": "TaCl3", "space_group": "C2/m", "property": "relaxed structure and ground state", "method": {"name": "LDA", "program": "dft", "in_general": "The crystal is relaxed with density functional theory in a plane-wave PAW code, using LDA, the local density approximation, with spin. DFT starts from a learned potential's guess (PET-MAD or PET-OMat) where that lies near the starting structure, and from the starting structure too where the guess goes far. A few collinear magnetic orders are tried wherever a moment survives, and the relaxation keeps the starting symmetry unless such an order lowers it. All this is at 0 K, for perfectly ordered crystals, without zero-point energy, spin–orbit coupling, a Hubbard U or long-range dispersion forces.", "caveats": ["Its PAW files were made for PBE, and in tests two programs' LDA formation energies typically differed by 0.01 eV per atom, and by 0.02 in oxides.", "We have no measured structure of TaCl₃. This layered one is hypothetical, and may not be the solid that was measured."]}, "structure": {"cell": {"a": 5.986, "b": 9.597, "c": 6.208, "beta": 105.96}, "sites": [["Ta", "4g", 0, 0.1378, 0], ["Cl", "4i", 0.2604, 0, 0.2763], ["Cl", "8j", 0.2329, 0.3346, 0.2266]], "relaxed_in": "LDA", "starting_structure": "a calculated one from the Alexandria database", "before_relaxation": {"space_group": "C2/m", "cell": {"a": 6.27, "b": 9.908, "c": 7.111, "beta": 105.27}, "sites": [["Ta", "4g", 0, 0.1333, 0], ["Cl", "4i", 0.2424, 0, 0.2536], ["Cl", "8j", 0.2338, 0.3306, 0.1957]]}}, "values": {"volume_Å3_per_atom": 21.43, "density_g_per_cm3": 5.57, "formation_energy_eV_per_atom": -1.435, "band_gap_eV": 0.0, "magnetic_order": "none"}, "notes_on_the_results": {"notes": ["Relaxed TaCl₃: space group C2/m, 8 atoms in the primitive cell, 21.43 Å³ per atom, 5.57 g/cm³", "Neighbours: Ta has 6 Cl (2 at 2.38, 2 at 2.42 and 2 at 2.53 Å) and 1 Ta at 2.65 Å [TaCl₆ octahedron, angles 82 to 112°]. Cl1 has 2 Ta at 2.38 Å (68° apart). Cl2 has 2 Ta at 2.42 and 2.53 Å (96° apart).", "The strongest bonds, judged by their lengths, form layers, and the shortest contact between those is Cl–Cl at 3.40 Å.", "DFT ends in this structure both from the starting structure and from a learned potential's guess.", "Formation energy: −1.435 eV per atom, from bcc Ta (space group Im-3m) and Cl₂ molecules.", "Magnetism: no moments. No lower state came from starting with parallel or opposed spins.", "Band gap (LDA): none, so it is a metal. The density of states at the Fermi level, averaged over about 0.1 eV, is 0.30 per eV per atom."]}, "run_times": {"this_calculation": ["The learned potential PET-MAD, first guess at the structure, which DFT may not use (8 atoms): 10 s on 4 vCPUs (AMD EPYC).", "LDA single point, 14 runs: from 3 s (8 atoms, 5×5×5 k-mesh, light settings) to 21 s (16 atoms, 64 k-points, spin-polarised, light settings) on 4 vCPUs (AMD EPYC), summing to 1.9 min.", "LDA relaxation, 2 runs (8 atoms): 13 s (567 k-points, 2 steps) and 35 s (216 k-points, 9 steps) on 16 vCPUs.", "LDA relaxation, 2 runs (8 atoms): 5 s (96 k-points, 5 steps) and 13 s (48 k-points, 7 steps) on 4 vCPUs (AMD EPYC).", "LDA single point with band energies (8 atoms, 256 k-points, bands at 398 k-points): 6 s on 16 vCPUs (AMD EPYC).", "Together these used 24 vCPU-minutes."]}}